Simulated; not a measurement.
{"formula": "Y3Ga5O12", "space_group": "Ia-3d", "property": "the elastic constants, and the bulk, shear and Young's moduli", "method": {"name": "small strains, starting from the crystal as relaxed in RPBE", "program": "our DFT code", "run_in": "RPBE", "as_run": ["Our DFT code strained the relaxed crystal, in RPBE."], "in_general": "The cell is strained slightly along each independent direction, its atoms are relaxed, and the elastic constants are read from the stresses, in the ground state's own method and magnetic order. The moduli are Hill's means for a dense polycrystal at 0 K. They say how a perfect crystal gives at first, and nothing of when it yields or breaks. Our DFT code, VASP or ABINIT gives the forces and stresses, and our own scripts fit the constants to them. Outside our DFT code they also relax the atoms, and they correct VASP's stress for its cutoff."}, "notes": ["Our DFT code strained the relaxed crystal, in RPBE."], "values": {"bulk_modulus_in_GPa": 141, "shear_modulus_in_GPa": 76, "Young's_modulus_in_GPa": 193}, "structure": {"cell": {"a": 12.527}, "sites": [["Y", "24c", 0.125, 0, 0.25], ["Ga", "16a", 0, 0, 0], ["Ga", "24d", 0.375, 0, 0.25], ["O", "96h", 0.0264, 0.0549, 0.6508]], "relaxed_in": "RPBE", "starting_structure": "a measured one from the Crystallography Open Database"}, "notes_on_the_results": {"notes": ["Elastic constants in GPa (atoms relaxed under strains of about 1%): C₁₁ = 231, C₁₂ = 95.3, C₄₄ = 81.8.", "A polycrystal, by Hill's mean: bulk modulus 141 GPa, shear modulus 75.9 GPa, Young's modulus 193 GPa, Poisson's ratio 0.27."]}, "run_times": {"this_calculation": ["Our DFT code, RPBE relaxation in a fixed cell for the elastic constants, 2 runs (80 atoms, 3×3×3 k-mesh, 6 steps): 93 s to 3.2 min each on 16 vCPUs (AMD EPYC)."]}}